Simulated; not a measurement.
{"formula": "Ta2Co2Au", "space_group": "P4/mbm", "property": "altermagnetism and spin splitting", "method": {"name": "r²SCAN", "program": "The DFT code and BoltzTraP2 26.3.1", "known_error": "Its classing of a given order agreed with a second analysis for all 137 antiferromagnets in our tests, and r²SCAN overstated the largest splitting by 40% in the one metal that we set against photoemission (Yang et al., arXiv:2405.12575)."}, "notes": ["The remaining notes are on the crystal's structure and ground state.", "r²SCAN puts the magnetic metals Cr, Fe and Co too low in energy beside many of their compounds, so one that has been made can seem unstable, most of all where that element is among its competing phases.", "r²SCAN can give a metal moments that are too large, or that the real one lacks, and can choose the wrong order."], "values": {"is_altermagnet": true, "largest_spin_moment_within_a_sphere_μB": 0.92, "wave_type": "d", "mean_splitting_in_the_top_1_eV_of_filled_states_eV": 0.079, "mean_splitting_in_the_bottom_1_eV_of_empty_states_eV": 0.077, "largest_splitting_in_those_filled_states_eV": 0.448, "largest_spin_polarisation_of_a_current_percent": null, "is_clearly_below_other_sorts_of_order": null, "best_other_order_less_best_altermagnet_meV_per_magnetic_atom": 7.4}, "structure": {"cell": {"a": 6.954, "c": 3.022}, "sites": [["Ta", "4g", 0.1667, 0.6667, 0], ["Co", "4h", 0.3697, 0.8697, 0.5], ["Au", "2b", 0, 0, 0.5]], "relaxed_in": "r²SCAN", "starting_structure": "a calculated one from the Open Quantum Materials Database"}, "ground_state": {"method": "r²SCAN", "program": "dft", "energy_above_hull_meV_per_atom": 31, "magnetic_order": "antiferromagnetic"}, "notes_on_the_results": {"notes": ["In the calculated order, spins are parallel out to 3.02 Å, and opposed in all of the Co–Co pairs at 3.86 Å and in none at 3.96 Å. The real crystal's pattern can be another.", "It is an altermagnet, of d-wave type. No translation or inversion takes one spin's atoms to the other's, but a fourfold rotation does. So the two spins' bands are split, with a sign that changes across two surfaces through Γ. Of the orders that were searched, the best that isn't an altermagnet lies 14 meV per Co higher. That compares the best order of each sort on the structure and k-points of the search's rougher runs, and so leaves out what each gains by relaxing. An order that alternates from cell to cell is no altermagnet. For each of the 5 distinct ways to double the cell, the one that is most like this order was also run, with no atom moved from this order's own relaxed structure. The lowest of those, which alternates across the (100) planes, lies 7.4 meV per Co higher. The energy that is given for the best other order counts the lowest of the doubled cells too.", "The splittings leave out spin–orbit coupling, and are between each band and the same band of the other spin at its k-point. A mean splitting is over a mesh of 1,009 k-points that is skewed to keep off the planes where symmetry allows no splitting. The largest splitting found in the top 1 eV of the filled states is 0.45 eV, between −0.41 and +0.04 eV from the Fermi level, at a point near k = (0.36, 0.36, 0.25). Bands are paired in order of energy, which understates a splitting where they cross. By BoltzTraP2, at 300 K and with one relaxation time for both spins, a current is polarised by 4% at most, which is less than the k-mesh resolves. Here k is in the reciprocal axes of the conventional cell."]}, "run_times": {"this_property": ["r²SCAN single point with band energies (10 atoms, 550 k-points, bands at 504 k-points, spin-polarised): 35 s on 16 vCPUs (AMD EPYC).", "BoltzTraP2, band interpolation and Boltzmann transport for one spin (10 atoms, 6 bands, 240 irreducible k-points): 2 s on 16 vCPUs (AMD EPYC).", "r²SCAN single point (10 atoms, 320 k-points, spin-polarised): 29 s on 4 vCPUs (AMD EPYC).", "r²SCAN single point, 8 runs (20 atoms, 160 k-points, spin-polarised): 24 to 51 s each on 16 vCPUs (AMD EPYC), summing to 5.5 min.", "Together these used 1.7 vCPU-hours."]}}